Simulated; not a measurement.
{"formula": "ScPd5S", "space_group": "P4/mmm", "property": "Bader charges", "method": {"name": "r²SCAN, with Bader's analysis of the density", "program": "our DFT code", "known_error": "In our tests on over 100 crystals, our DFT code's and VASP's mean charges of an element differed by 0.01 e in the median, and by about 0.3 e at most, in perchlorates, where our DFT code's match a calculation with all the electrons."}, "notes": ["Sites are numbered by element in the order of the structure's list, and are given only where an element's atoms differ by 0.05 e or more.", "A Bader charge is not an oxidation state: in a salt it's usually smaller, and in an alloy it also counts how the atoms share the space.", "Our own script averages the atoms' charges, and gives any maximum of the density on a bond between two like atoms of a non-metal or metalloid to those atoms.", "Electrons between the atoms, as in an electride, count as an atom's unless the density has a maximum there."], "values": {"mean_charges_e": {"Sc": 1.69, "Pd": -0.25, "S": -0.45}, "charges_of_unlike_sites_e": {"Pd1": -0.5, "Pd2": -0.18}, "mean_basin_volumes_Å3": {"Sc": 9.8, "Pd": 17.1, "S": 14.4}}, "structure": {"cell": {"a": 3.989, "c": 6.898}, "sites": [["Sc", "1a", 0, 0, 0], ["Pd", "1c", 0.5, 0.5, 0], ["Pd", "4i", 0, 0.5, 0.2862], ["S", "1d", 0.5, 0.5, 0.5]], "relaxed_in": "r²SCAN", "starting_structure": "a calculated one, made by putting other elements into a structure from the Materials Project or the Crystallography Open Database and relaxing it with the learned potential PET-OMat"}, "ground_state": {"method": "r²SCAN", "program": "our DFT code", "energy_above_hull_meV_per_atom": 71, "magnetic_order": "none"}, "run_times": {"this_property": ["Our DFT code, r²SCAN single point with Bader charges (7 atoms, 810 k-points): 21 s on 4 vCPUs (AMD EPYC)."]}}